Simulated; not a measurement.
{"formula": "Ba3Tm2OsO9", "space_group": "P-3m1", "property": "band gap", "method": {"name": "HSE06, without phonons or spin–orbit coupling", "program": "our DFT code", "known_error": "In our one test on a magnet of a 4d or 5d metal HSE06's gap was about 2 eV wider than the measured one, and in 44 magnetic insulators of 3d metals it missed by 0.7 eV on average."}, "notes": ["The least direct gap is taken within one spin.", "Real 4f levels can lie within the gap, and absorb light below it.", "HSE06 with spin–orbit coupling isn't set up here for magnets.", "Spin–orbit coupling, which is left out, may change this gap.", "The remaining notes are on the crystal's structure and ground state.", "Tm is calculated as trivalent, with its 4f electrons held in the core, so their moment and levels are left out. Its PAW file is pslibrary's, regenerated with an added f projector that was set by agreement with VASP.", "Without a U, r²SCAN can turn an insulating oxide or halide with moments into a metal.", "The ground state's values with spin–orbit coupling are our DFT code's without it, plus the changes that VASP finds in r²SCAN, since our DFT code can't add it with our PAW files that hold 4f electrons in the core.", "The magnetic orders were compared without spin–orbit coupling, which is strong on Os, and can change which is lowest.", "r²SCAN can give a metal moments that are too large, or that the real one lacks, and can choose the wrong order."], "caution": "Some of these results are doubtful; see the notes after them.", "values": {"band_gap_eV": 0.88, "gap_type": "indirect", "valence_top_at": "L", "conduction_bottom_at": "Γ", "least_direct_gap_eV": 1.14, "least_direct_gap_at": "L", "band_gap_with_spin_orbit_eV": null}, "structure": {"cell": {"a": 5.961, "c": 7.282}, "sites": [["Ba", "1a", 0, 0, 0], ["Ba", "2d", "1/3", "2/3", 0.3179], ["Tm", "2d", "1/3", "2/3", 0.8309], ["Os", "1b", 0, 0, 0.5], ["O", "3e", 0.5, 0, 0], ["O", "6i", 0.1535, 0.8465, 0.6503]], "relaxed_in": "r²SCAN", "starting_structure": "a guess, made by putting other elements into another crystal's structure, and relaxing or resizing it with learned potentials"}, "ground_state": {"method": "r²SCAN", "program": "our DFT code", "energy_above_hull_meV_per_atom": 0, "band_gap_eV": 0.0, "band_gap_with_spin_orbit_eV": 0.0, "magnetic_order_without_4f_moments": "ferromagnetic", "kind_of_order_is_decided_in_this_method": false}, "notes_on_the_results": {"notes": ["Both edges belong to the majority spin.", "HSE06's state is the lower of two that were found with the d or f orbitals filled differently, by 14 meV per atom.", "HSE06 can hold up moments and open a false gap in a compound of a 4d or 5d metal that is really a metal, as many ruthenates and molybdates are.", "The structure was relaxed as a metal's, since r²SCAN leaves it no gap.", "The remaining notes are on the crystal's structure and ground state.", "The magnetic order is undecided, since the lowest states are too close to rank with confidence.", "The Os ions lie on a symmetry axis and, by a rough count from the net moment, may have their d level partly filled. Uniform strains that split it led to no clearly lower state, but no run started from a Jahn–Teller distortion that alternates from ion to ion. So r²SCAN could have missed a gap that needs such a distortion, or an order of the orbitals or charges.", "The ground state's Fermi level lies about 0.5 eV above a gap of about 0.4 eV, with 2 electrons between them for every 15 atoms, and about 0.2 eV below a gap of about 0.5 eV, with 1 hole between them for every 15 atoms.", "Spin–orbit coupling takes the ground state's density of states at the Fermi level from 0.38 to 0.19 per eV per atom."]}, "run_times": {"this_property": ["Our DFT code, HSE06 single point with band energies (15 atoms, 100 k-points, bands at 7 k-points, spin-polarised): 8.5 min on 16 vCPUs (Intel Xeon).", "Our DFT code, HSE06 single point with band energies (15 atoms, 100 k-points, bands at 7 k-points, spin-polarised): 8.6 min on 32 vCPUs (Intel Xeon).", "Our DFT code, PBEsol+U single point, 4 runs (15 atoms, 18 k-points, spin-polarised): 17 s to 1.8 min each on 4 vCPUs (Intel Xeon), summing to 2.9 min.", "Our DFT code, PBEsol+U search for the lowest filling of the orbitals (15 atoms, 18 k-points, spin-polarised, light settings): 2.9 min on 4 vCPUs (Intel Xeon).", "Together these used 7.2 vCPU-hours."]}}